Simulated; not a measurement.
{"formula": "CaLa12Co6", "space_group": "Im-3", "property": "magnetic ordering temperature, exchange couplings and magnons", "method": {"name": "r²SCAN linear response, with a classical Monte Carlo", "program": "The DFT code and UppASD 6.0.2"}, "notes": ["The spins are turned slightly, with all the electrons free to relax, and the energy is mapped on E = −Σ J e·e over pairs of unit vectors, so a positive J favours parallel spins.", "The response is on a k-mesh of 192 points, with 202 empty bands and a smearing of 0.1 eV.", "The model leaves out anisotropy, which can hold a collinear order against a small gain.", "The Curie–Weiss temperature is much rougher than an ordering temperature, and can have the wrong sign where couplings compete.", "A coupling's neighbours are the number of such pairs that an atom of its first site has, on average.", "The remaining notes are on the crystal's structure and ground state.", "r²SCAN puts the magnetic metals Cr, Fe and Co too low in energy beside many of their compounds, so one that has been made can seem unstable, most of all where that element is among its competing phases.", "r²SCAN can give a metal moments that are too large, or that the real one lacks, and can choose the wrong order."], "caution": "Some of these results are doubtful; see the notes after them.", "structure": {"cell": {"a": 10.351}, "sites": [["Ca", "2a", 0, 0, 0], ["La", "24g", 0, 0.1979, 0.3187], ["Co", "12e", 0.1098, 0, 0.5]], "relaxed_in": "r²SCAN", "starting_structure": "a calculated one from the Alexandria database"}, "values": {"curie_temperature_K": null, "mean_field_temperature_K": null, "curie_weiss_temperature_K": 153, "model_keeps_the_order": false, "magnon_bandwidth_meV": null, "mean_spins_within_spheres_μB": {"Co": 0.82}, "chief_couplings": [{"pair": "Co–Co", "distance_Å": 2.27, "neighbours": 1, "spins": "parallel", "J_meV": 54.5}, {"pair": "Co–Co", "distance_Å": 4.2, "neighbours": 2.67, "spins": "opposed", "J_meV": -3.2}, {"pair": "Co–Co", "distance_Å": 4.2, "neighbours": 1.33, "spins": "parallel", "J_meV": -1.0}, {"pair": "Co–Co", "distance_Å": 6.41, "neighbours": 4, "spins": "67% opposed", "J_meV": 1.7}, {"pair": "Co–Co", "distance_Å": 6.66, "neighbours": 5.33, "spins": "opposed", "J_meV": -1.3}, {"pair": "Co–Co", "distance_Å": 6.66, "neighbours": 2.67, "spins": "parallel", "J_meV": -0.8}, {"pair": "Co–Co", "distance_Å": 8.24, "neighbours": 5.33, "spins": "opposed", "J_meV": -0.41}, {"pair": "Co–Co", "distance_Å": 8.24, "neighbours": 2.67, "spins": "parallel", "J_meV": -0.27}]}, "ground_state": {"method": "r²SCAN", "program": "dft", "energy_above_hull_meV_per_atom": 74, "magnetic_order": "ferrimagnetic"}, "notes_on_the_results": {"notes": ["In this calculation it is a metal.", "All of one atom's couplings add up to: Co +67.1 meV. In such a sum each counts as positive where it favours this order. The model fades them out between 7 and 14 Å, and each sum is of the faded ones, though the chief couplings are given whole. Pairs that the crystal's symmetry relates have different couplings in this order, which no Heisenberg model on a rigid lattice would give. One cause may be that the order strains the cell, so that the pairs' lengths differ from those listed by up to 0.02 Å. The couplings are therefore averaged for all but the magnons, and then add up to: Co +60.8 meV. In the model, parallel spins lie 11 meV per spin above this order, with the structure held.", "Cooled in UppASD, the model ends in a spiral or canted state, 1.3 meV per spin below this order. That gain is 4.2% of the cooled state's energy. In that state the Co–Co pairs at 4.20 Å that are parallel in this order have a mean cosine of −0.50, and the Co–Co pairs at 6.66 Å that are parallel in this order have a mean cosine of −0.50.", "In a classical Monte Carlo (UppASD) the cooled state orders at 36 K, against 245 K in mean field. Since that state isn't the collinear order that was calculated, neither of its temperatures is given as a value. Couplings from small turns may not hold so far from the calculated order, so they suggest only that turning some spins would lower it. Moments this small change their size as they turn, which the model leaves out, so the temperatures may be wrong by a factor of two or more. In a ferrimagnet the Curie–Weiss temperature describes only the susceptibility far above the transition, and says little about the transition itself.", "The remaining notes are on the crystal's structure and ground state.", "A non-collinear magnetic order, of which none was calculated, is likely to be lower.", "In its magnetic order, a distortion strains the crystal by up to 0.3%, which is averaged out in the structure that is given."]}, "run_times": {"this_property": ["r²SCAN single point (19 atoms, 3×3×3 k-mesh, spin-polarised, light settings): 59 s on 4 vCPUs (Intel Xeon).", "r²SCAN single point with exchange couplings (19 atoms, 192 k-points, spin-polarised): 72 min on 32 vCPUs (Intel Xeon).", "UppASD, classical Heisenberg Monte Carlo temperature scan with the model's ground state and spin waves (6 spins and 339 couplings per cell, supercells of some thousands of spins): 28 s on 16 vCPUs (AMD EPYC).", "Together these used 39 vCPU-hours."]}}